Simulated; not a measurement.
{"formula": "Cu2CdSiS4", "space_group": "Pmn2_1", "property": "point defect", "of": {"defect": "N on S's site", "site": ["S", "2a", 0, 0.7086, 0.3361]}, "method": {"name": "DD-RSH-CAM supercell at one k-point, with the atoms held where r²SCAN left them after a search in PBEsol, and corrected for its size", "program": "VASP 6.6.1, with our DFT code for the band gap and the permittivities, and pydefect 0.10.1 for the correction", "known_error": "Four deep acceptors' levels were 0.4 to 1.2 eV deeper than measured."}, "notes": ["Only the nearest neighbours are listed, so longer bonds may be left out.", "The remaining notes are on the crystal's structure and ground state.", "r²SCAN puts Cu's and Ag's filled d levels too high, so such a compound's gap is typically 0.6 to 1.1 eV too narrow, and can close."], "caution": "Some of these results are doubtful; see the notes after them.", "structure": {"cell": {"a": 7.611, "b": 6.44, "c": 6.239}, "sites": [["Cu", "4b", 0.2484, 0.1752, 0], ["Cd", "2a", 0, 0.3468, 0.4969], ["Si", "2a", 0, 0.6809, 0.9934], ["S", "2a", 0, 0.359, 0.9042], ["S", "2a", 0, 0.7086, 0.3361], ["S", "4b", 0.2238, 0.8405, 0.8653]], "relaxed_in": "r²SCAN", "starting_structure": "a calculated one from the Materials Project"}, "values": {"host_band_gap_eV": 3.0, "stable_charges": [0, -1], "further_charges_may_be_stable": true, "transition_levels": [{"charges": "0/-1", "above_valence_band_eV": 1.49, "below_conduction_band_eV": 1.51}]}, "ground_state": {"method": "r²SCAN", "program": "our DFT code", "energy_above_hull_meV_per_atom": 0, "magnetic_order": "none"}, "notes_on_the_results": {"notes": ["Charges from +1 to −1 were calculated, in a supercell of 64 atoms whose images lie 11.8 Å apart. There, at one mean-value k-point, away from Γ, VASP relaxed ten defect structures with PBEsol, and then, with r²SCAN, the best at each charge that the defect held. A relaxation stops, often at its first step in the second functional, once it is predicted to gain under 4 meV more in the first or 8 meV in the second, and that gain is counted. One that runs out of steps may have up to 50 meV left. The size correction (after Kumagai and Oba) uses a static permittivity of 8.5 to 9.7 by axis. Of three sites it is on the one that is lowest at a charge of −1, by 0.01 and 0.03 eV in PBEsol. Its other charges were started only there, and on another site its levels may differ.", "VASP then ran DD-RSH-CAM on three of the defect's structures and on the perfect cell, with the atoms held. Those are the states that were stable in r²SCAN or might become so, and the hybrid hasn't tested any other charge. The valence-band top is the perfect cell's highest level, moved by r²SCAN's step from its k-point to the true top, and the gap of 3.0 eV is DD-RSH-CAM's by our DFT code. DD-RSH-CAM's share of exact exchange falls from 100% at short range to 15% at long range, which is the inverse of the crystal's electronic permittivity, and is half way between at 0.4 Å. In our tests DD-RSH-CAM gives Cu₂O its measured gap, but makes those of CuCl, CuBr and CuI 0.5 to 0.8 eV too wide.", "As the Fermi level rises through the gap, the defect's charge goes from 0 to −1. (0/−1) lies 1.49 eV above the valence-band top and 1.51 eV below the conduction-band bottom. No positive state was found to be stable in the gap (but no starting structure put a second hole into the first one's distortion).", "Counting from the valence-band top, the study from r²SCAN's energies, in HSE06's gap of 2.3 eV, has (0/−1) at 0.65 eV. That puts (0/−1) 1.68 eV below HSE06's conduction-band bottom. That study's energy at a charge of 0 isn't plain r²SCAN's, whose self-interaction tends to spread a carrier. The trapped hole's energy is taken from its orbital, as calculated in the same structure without that carrier.", "At a charge of −1, it has 1 Si at 1.67 Å, 2 Cu at 1.95 to 1.99 Å and 1 Cd at 2.21 Å, where S had 1 Si at 2.15 Å, 2 Cu at 2.30 Å and 1 Cd at 2.54 Å. At a charge of 0, with one unpaired electron and 80% of the atoms' spin on one Cu, it has 1 Si at 1.70 Å, 2 Cu at 1.93 Å and 1 Cd at 2.27 Å, where S had 1 Si at 2.15 Å, 2 Cu at 2.30 Å and 1 Cd at 2.54 Å.", "At a charge of 0, DD-RSH-CAM leaves a force of 1.1 eV/Å, net of any in the perfect cell, on an atom, so that state might gain up to some tenths of an eV by relaxing. With self-interaction taken out, the study in r²SCAN traps a hole 0.65 eV from the valence-band top, at a charge of 0. Methods can differ by half an eV or more on such a carrier, even on one structure."]}, "run_times": {"this_property": ["Our DFT code, r²SCAN DFPT permittivity and Born charges with their ground state (16 atoms, 72 k-points, 72-point k-mesh for the density and further k-points of its own for the field's response): 91 s on 16 vCPUs (AMD EPYC).", "Our DFT code, RPA@r²SCAN dielectric matrix at one q-point with its ground state (16 atoms, 2 k-points, 1,276 empty bands, 150 eV screening cutoff): 29 s on 16 vCPUs (AMD EPYC).", "Our DFT code, DD-RSH-CAM single point (16 atoms, 54 k-points): 1.8 min on 16 vCPUs (AMD EPYC).", "Our DFT code, DD-RSH-CAM's screened stand-in single point with band energies (16 atoms, 54 k-points, bands at 1 k-point): 2.4 min on 16 vCPUs (AMD EPYC).", "Our DFT code, r²SCAN single point (16 atoms, 36 k-points): 34 s on 4 vCPUs (Intel Xeon).", "Our DFT code, HSE06 single point with band energies (16 atoms, 54 k-points, bands at 1 k-point): 2.4 min on 16 vCPUs (Intel Xeon).", "Our DFT code, r²SCAN single point with band energies (16 atoms, 64 k-points, bands at 4 k-points): 17 s on 4 vCPUs (AMD EPYC).", "Our DFT code, r²SCAN DFPT Γ-point phonons, permittivity and Born charges with their ground state (16 atoms, 72 k-points, 72-point k-mesh for the density and further k-points of its own for the field's response): 86 s on 16 vCPUs (AMD EPYC).", "pydefect, finite-size charge corrections, 15 runs: 2 to 3 s each on 4 vCPUs, summing to 36 s.", "Its runs, timed or not, include those on the perfect crystal, and the semilocal search for the defect's structures."]}}